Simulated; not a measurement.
{"formula": "Zr2MnRh", "space_group": "Fm-3m", "property": "relaxed structure and formation energy", "method": {"name": "r²SCAN", "program": "dft", "known_error": "On magnetic metals in our tests, it missed measured formation enthalpies by 0.08 eV per atom and volumes by 2% on average. Its competing phases and elements may have used any of our builds. Put on one zero, their energies agreed within 0.13 meV per atom in nine of ten, but about one magnetic run in fifty ended in another state."}, "notes": ["A learned potential took the relaxation's first steps, and DFT finished it. No distortion of lower symmetry was looked for, except any that an order of spins or orbitals brings, so the crystal may be unstable against one.", "The hull is built from a list of measured and predicted phases of these elements, in the same method. Most of those were relaxed by a learned potential and then loosely by DFT, which in a few left the potential's cell as it was.", "In our tests the cohesive energies of 22 transition metals missed by 0.4 eV per atom on average, and a compound carries its elements' errors in proportion.", "The states at the Fermi level are averaged over about 0.1 eV.", "The formation energy is relative to ω-Zr (lower in r²SCAN than its usual form), antiferromagnetic δ-Mn (lower in r²SCAN than its usual form) and fcc Rh.", "Our list of phases has no other structure of this formula, so none was compared.", "r²SCAN can give a metal moments that are too large, or that the real one lacks, and can choose the wrong order."], "structure": {"cell": {"a": 6.598}, "sites": [["Zr", "8c", 0.25, 0.25, 0.25], ["Mn", "4a", 0, 0, 0], ["Rh", "4b", 0.5, 0.5, 0.5]], "relaxed_in": "r²SCAN", "before_relaxation": {"source": "a calculated one from the Alexandria database", "space_group": "Fm-3m", "cell": {"a": 6.493}, "sites": [["Zr", "8c", 0.25, 0.25, 0.25], ["Mn", "4a", 0, 0, 0], ["Rh", "4b", 0.5, 0.5, 0.5]]}}, "values": {"formation_energy_eV_per_atom": -0.371, "energy_above_hull_meV_per_atom": 132, "cohesive_energy_eV_per_atom": 5.38, "band_gap_eV": 0.0, "states_at_fermi_level_per_eV_per_atom": 1.07, "unenhanced_sommerfeld_coefficient_mJ_per_K2_per_mol_of_atoms": 2.51, "density_g_per_cm3": 7.87, "volume_Å3_per_atom": 17.95, "magnetic_order": "ferromagnetic", "kind_of_order_is_decided_in_this_method": true, "net_moment_μB_per_formula_unit": 2.23, "dimensions_of_bonding": 3, "is_polar": false, "nearest_neighbours_Å": {"Zr–Mn": 2.86, "Zr–Rh": 2.86}, "neighbours": {"Zr": "4 Mn at 2.86 Å, 4 Rh at 2.86 Å and 6 Zr at 3.30 Å", "Mn": "8 Zr at 2.86 Å and 6 Rh at 3.30 Å", "Rh": "8 Zr at 2.86 Å and 6 Mn at 3.30 Å"}, "lowest_mixture_of_other_formulas": [{"formula": "ZrMn2", "space_group": "P6_3/mmc", "share_of_atoms": 0.375, "formation_energy_eV_per_atom": -0.171, "structure_is_from": "the Materials Project"}, {"formula": "Zr2Rh", "space_group": "I4/mmm", "share_of_atoms": 0.375, "formation_energy_eV_per_atom": -0.591, "structure_is_by_analogy": true}, {"formula": "ZrRh", "space_group": "Pnma", "share_of_atoms": 0.25, "formation_energy_eV_per_atom": -0.871, "structure_is_from": "the Materials Project"}], "energy_above_that_mixture_meV_per_atom": 132}, "notes_on_the_results": {"notes": ["The Zr₂Rh in the mixture lies 7 meV per atom below a measured form, which is in space group I4/mcm (COD 1524522).", "The relaxed crystal is itself among the listed phases, one built by analogy with a form of Hf₂MnRh."]}, "run_times": {"relaxation_and_ground_state": ["The learned potential PET-OMat, first guess at the structure, which DFT may not use (4 atoms): 4 s on 4 vCPUs (AMD EPYC).", "r²SCAN single point, 6 runs (4 atoms, spin-polarised): from 8 s (5×5×5 k-mesh) to 19 s (8×8×8 k-mesh, light settings) on 4 vCPUs (Intel Xeon), summing to 73 s.", "r²SCAN relaxation, 5 runs (4 atoms): from 14 s (8×8×8 k-mesh, spin-polarised, 4 steps) to 25 s (8×8×8 k-mesh, spin-polarised, 6 steps) on 4 vCPUs (Intel Xeon), summing to 92 s.", "r²SCAN relaxation, 4 runs (spin-polarised): from 11 s (4 atoms, 14×14×14 k-mesh, 2 steps) to 18 s (8 atoms, 256 k-points, 5 steps) on 16 vCPUs (Intel Xeon), summing to 54 s.", "r²SCAN single point, 13 runs: from 8 s (4 atoms, 8×8×8 k-mesh, light settings) to 71 s (16 atoms, 128 k-points, spin-polarised, light settings) on 4 vCPUs (Intel Xeon), summing to 6.3 min.", "r²SCAN single point with band energies (4 atoms, 14×14×14 k-mesh, bands at 108 k-points, spin-polarised): 37 s on 4 vCPUs (Intel Xeon).", "Together these used 53 vCPU-minutes."]}}